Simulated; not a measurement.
{"material": "amorphous Al₆₃Si₃₇ oxide", "family": "silicate glasses and oxynitrides", "design": {"base": "Al", "second": "Si", "second_percent": 37, "third": null, "third_percent": 0, "fourth": null, "fourth_percent": 0, "nitrogen": 0}, "nominal_atomic_percent": {"Al": 23.46, "O": 62.76, "Si": 13.78}, "method": "One cell of this glass, which learned potentials quenched from the melt and DFT then relaxed. One cell's values scatter about the glass's. Springs kept the hot anions from pairing. So fast a quench leaves more disorder than a real glass has, and the composition may really crystallise or unmix. VASP then calculated the cells in r²SCAN+rVV10 at one k-point, without spin. A cell counts as relaxed if no force is over 0.15 eV/Å. A learned potential proposes how the ions follow a strain or a field, and directions in which it slides are pinned. That can leave one cell's modulus a fifth too high. The moduli are Voigt's averages, an upper bound. Neighbours are counted within 1.32 times the cation's usual distance to its three nearest anions, and their means are over the cations. The mean bond length averages each kind of bond's median. The formation energy is from the elements' crystals and molecules, whose runs had their own cutoff and k-meshes, with no correction. The electrons' responses are plain r²SCAN's. The spectrum is of independent electrons on a finer mesh, with the empty bands raised by HSE06's shift. Tauc's line is fitted where α is 30,000 to 200,000 per cm, and no gap is given where it ends well below the cells' lowest transitions. The index is at 633 nm, from ε∞ in a finite field, with that spectrum's dispersion.", "check_against_measurements": {"summary": "Against measurements on dense films and bulk glasses of oxides and oxynitrides, this method's mean error, and its root-mean-square error in a change, were: density 1% low and 5% (45 cases); Young's modulus 18% low and 21% (29 cases); index 1% high and 3% (34 cases); dielectric constant κ 3% low and 37% (76 cases); Tauc gap 13% low and 23% (31 cases, and 1 with no value). Over amorphous materials of all sorts, they were 1% high and 2% for 50 bond lengths, and 1% high and 13% for 53 coordination numbers. No formation energy or thermal conductivity was compared.", "properties": {"density": {"bar": "met", "least_change_taken_as_resolved": "12%"}, "Young's modulus": {"bar": "missed, with an error in a change of 21% (23% among films), against a bar of 11% and 64% for predicting no change", "least_change_taken_as_resolved": "26%"}, "refractive index": {"bar": "missed, with an error in a change of 4.1% among films, against a bar of 3.5% and 19% for predicting no change", "least_change_taken_as_resolved": "7%"}, "dielectric constant κ": {"bar": "missed, with an error in a change of 37% (45% among films), against a bar of 15% and 90% for predicting no change", "least_change_taken_as_resolved": "45%"}, "Tauc gap": {"bar": "missed, with an error in a change of 23%, against a bar of 9% and 39% for predicting no change", "least_change_taken_as_resolved": "26%"}, "mean bond length": {"bar": "missed, with an error in a change of 2.7% among films, against a bar of 2% and 22% for predicting no change", "least_change_taken_as_resolved": "4%"}, "mean coordination number": {"bar": "missed, with an error in a change of 13% (15% among films), against a bar of 10% and 69% for predicting no change", "least_change_taken_as_resolved": "17%"}}}, "atoms_in_the_cell": {"Al": 24, "O": 64, "Si": 14}, "density_g_per_cm3": 2.59, "youngs_modulus_gpa": 73.621, "mean_coordination": 4.105, "mean_bond_length_angstrom": 1.731, "formation_energy_ev_per_atom": -3.059, "bulk_modulus_gpa": 52.279, "shear_modulus_gpa": 29.092, "failures": [], "structure_from_the_learned_potential": {"cubic_cell_side_angstrom": 10.999, "positions_angstrom": {"Al": [[2.066, 8.847, 3.44], [4.263, 10.888, 3.349], [0.903, 0.355, 10.91], [0.763, 3.579, 8.842], [10.312, 7.393, 3.346], [6.09, 2.254, 2.485], [6.187, 9.343, 1.233], [6.023, 6.089, 1.529], [8.302, 9.361, 6.789], [7.483, 8.61, 3.995], [7.765, 3.073, 6.074], [4.062, 7.846, 2.042], [3.118, 1.369, 9.316], [9.225, 9.686, 1.311], [2.303, 10.585, 7.889], [6.761, 4.65, 4.154], [4.034, 4.821, 3.369], [0.699, 8.326, 0.724], [4.894, 4.808, 6.485], [9.027, 7.094, 6.088], [0.343, 9.374, 5.763], [9.802, 4.04, 3.653], [10.245, 3.441, 0.452], [0.424, 5.101, 6.721]], "O": [[2.791, 7.298, 8.53], [9.915, 8.641, 6.337], [0.227, 10.999, 5.12], [0.811, 1.376, 2.953], [6.539, 10.615, 8.767], [7.048, 1.513, 5.997], [8.894, 2.938, 7.352], [3.427, 7.873, 3.908], [4.38, 1.73, 10.442], [2.842, 1.374, 7.509], [8.917, 10.089, 8.209], [2.35, 4.551, 3.376], [5.595, 7.71, 1.038], [1.476, 5.814, 5.534], [0.154, 3.733, 4.72], [10.792, 5.661, 3.321], [2.238, 1.839, 5.072], [2.159, 2.992, 9.738], [7.053, 5.761, 2.896], [1.09, 3.323, 7.116], [6.837, 2.722, 1.039], [4.523, 1.314, 2.222], [2.8, 5.444, 10.425], [5.148, 8.356, 8.898], [8.847, 7.478, 4.281], [2.401, 0.712, 0.757], [4.566, 5.755, 4.923], [8.591, 1.216, 9.553], [4.262, 7.957, 6.436], [3.824, 10.593, 8.827], [6.271, 5.135, 0.153], [0.933, 5.362, 8.515], [9.554, 0.094, 2.326], [6.496, 4.343, 5.943], [2.494, 10.573, 3.748], [1.712, 9.497, 6.781], [4.716, 9.545, 2.372], [7.569, 7.785, 6.694], [8.82, 4.397, 0.513], [3.655, 3.62, 6.423], [0.909, 7.305, 10.375], [4.871, 5.846, 7.835], [5.342, 10.125, 10.949], [8.297, 3.748, 4.449], [9.829, 5.652, 6.478], [6.973, 1.096, 3.405], [7.623, 10.068, 5.162], [0.066, 9.916, 0.358], [10.21, 3.215, 9.534], [10.794, 1.626, 0.531], [7.645, 9.189, 2.297], [8.176, 9.944, 10.871], [0.775, 4.27, 0.503], [5.411, 3.654, 3.423], [7.482, 3.513, 9.504], [10.222, 8.123, 1.767], [1.487, 0.397, 9.272], [3.242, 3.293, 1.139], [5.12, 0.026, 4.828], [0.576, 8.397, 4.195], [5.939, 7.922, 4.288], [9.873, 2.921, 2.309], [4.314, 6.043, 2.175], [2.212, 8.314, 1.748]], "Si": [[2.296, 4.052, 0.074], [1.362, 0.73, 4.303], [3.655, 1.702, 0.87], [7.322, 3.946, 0.084], [2.471, 2.578, 6.484], [8.728, 2.689, 8.913], [10.426, 1.385, 2.135], [4.603, 7.441, 4.964], [5.212, 9.91, 9.385], [8.058, 10.69, 9.41], [6.685, 0.458, 4.865], [4.327, 7.34, 7.957], [1.856, 6.407, 9.48], [1.093, 4.969, 4.22]]}}, "structure_relaxed_by_dft": {"cubic_cell_side_angstrom": 10.98, "positions_angstrom": {"Al": [[2.055, 8.825, 3.438], [4.249, 10.871, 3.35], [0.889, 0.355, 10.872], [0.769, 3.571, 8.829], [10.281, 7.376, 3.342], [6.078, 2.241, 2.483], [6.175, 9.335, 1.239], [6.011, 6.075, 1.513], [8.277, 9.339, 6.781], [7.47, 8.597, 3.988], [7.762, 3.07, 6.067], [4.059, 7.832, 2.041], [3.11, 1.362, 9.312], [9.206, 9.668, 1.31], [2.304, 10.573, 7.86], [6.76, 4.64, 4.143], [4.034, 4.81, 3.369], [0.687, 8.311, 0.722], [4.897, 4.802, 6.48], [8.993, 7.071, 6.09], [0.329, 9.364, 5.75], [9.79, 4.029, 3.649], [10.226, 3.44, 0.451], [0.423, 5.091, 6.713]], "O": [[2.794, 7.3, 8.521], [9.888, 8.62, 6.326], [0.208, 0.012, 5.106], [0.82, 1.385, 2.934], [6.522, 10.627, 8.762], [7.029, 1.515, 6.009], [8.91, 2.914, 7.33], [3.413, 7.856, 3.906], [4.394, 1.736, 10.414], [2.848, 1.377, 7.5], [8.895, 10.06, 8.201], [2.352, 4.54, 3.364], [5.596, 7.7, 1.033], [1.477, 5.805, 5.528], [0.16, 3.715, 4.712], [10.772, 5.649, 3.316], [2.242, 1.835, 5.057], [2.162, 2.986, 9.728], [7.047, 5.742, 2.876], [1.097, 3.319, 7.102], [6.811, 2.694, 1.023], [4.512, 1.306, 2.224], [2.801, 5.443, 10.408], [5.156, 8.351, 8.896], [8.82, 7.455, 4.279], [2.399, 0.721, 0.718], [4.567, 5.744, 4.916], [8.601, 1.213, 9.548], [4.27, 7.948, 6.433], [3.809, 10.573, 8.819], [6.229, 5.106, 0.141], [0.943, 5.35, 8.498], [9.542, 0.091, 2.329], [6.495, 4.338, 5.932], [2.483, 10.551, 3.736], [1.719, 9.486, 6.74], [4.707, 9.528, 2.378], [7.536, 7.768, 6.689], [8.788, 4.378, 0.498], [3.658, 3.618, 6.393], [0.894, 7.3, 10.349], [4.87, 5.834, 7.835], [5.325, 10.125, 10.945], [8.286, 3.732, 4.442], [9.807, 5.63, 6.463], [6.96, 1.09, 3.41], [7.602, 10.048, 5.163], [0.053, 9.902, 0.362], [10.199, 3.216, 9.523], [10.776, 1.627, 0.52], [7.631, 9.182, 2.301], [8.151, 9.926, 10.86], [0.778, 4.262, 0.516], [5.407, 3.644, 3.42], [7.46, 3.493, 9.465], [10.19, 8.101, 1.76], [1.468, 0.391, 9.236], [3.258, 3.292, 1.142], [5.098, 0.032, 4.835], [0.555, 8.386, 4.182], [5.927, 7.914, 4.27], [9.849, 2.921, 2.299], [4.31, 6.033, 2.176], [2.2, 8.294, 1.744]], "Si": [[2.301, 4.051, 0.085], [1.358, 0.731, 4.288], [3.665, 1.701, 0.862], [7.29, 3.924, 0.067], [2.477, 2.575, 6.469], [8.727, 2.681, 8.893], [10.409, 1.386, 2.125], [4.596, 7.43, 4.958], [5.202, 9.906, 9.379], [8.044, 10.676, 9.402], [6.667, 0.459, 4.875], [4.335, 7.332, 7.954], [1.853, 6.404, 9.461], [1.096, 4.956, 4.213]]}}, "run_times": ["melt and quench on the learned potential PET-MAD-S 1.6 (with VASP's single points, to correct its pressure), 6 runs (102 atoms): 2,758 to 7,194 s each on 4 vCPUs (AMD EPYC, Intel Xeon).", "r²SCAN+rVV10 relaxation in VASP, 6 runs (102 atoms): 183 to 449 s each on 16 vCPUs (AMD EPYC, Intel Xeon).", "r²SCAN response to a field in VASP, 4 runs (102 atoms): 922 to 1,826 s each on 16 vCPUs (AMD EPYC).", "r²SCAN+rVV10 force constants in VASP, 4 runs (102 atoms): 426 to 486 s each on 16 vCPUs (AMD EPYC, Intel Xeon).", "r²SCAN+rVV10 elastic constants in VASP, 6 runs (102 atoms): 752 to 1,011 s each on 16 vCPUs (AMD EPYC).", "HSE06 levels in VASP, 4 runs (102 atoms): 116 to 125 s each on 16 vCPUs (AMD EPYC).", "r²SCAN optical spectrum in VASP, 4 runs (102 atoms): 314 to 510 s each on 16 vCPUs (AMD EPYC, Intel Xeon)."]}